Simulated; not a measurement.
{"compound": "Rh2(C14H18)(CO)4", "formula": "C18H18O4Rh2", "g_per_mol": 504.1, "ligands_with_charges_guessed_from_their_bond_lengths": {"C14H18": "CC1=C(C)C2=C(C)C(C)=C(C)C2=C1C, bound by 8 C to 2 metal atoms", "CO": "[C-]#[O+], bound by 1 C"}, "crystal": "The start is a measured structure (at 150 K, Chadwick et al., 2015, doi:10.1039/c5dt03747f; COD 7036924). As it's used here, it's in P2_1/c and is made of molecules, with 4 C18H18O4Rh2 in a primitive cell.", "method": "Plane-wave PAW DFT in VASP 6.6.1, at 520 eV, without spin–orbit coupling. rev-vdW-DF2 relaxed the crystal, with its cell and in its starting symmetry unless a mode at Γ proved clearly unstable, and the free molecule. r²SCAN-D4, r²SCAN+rVV10 and, in all but the dearest crystals, PBE0-D4 are single points on those structures. The compound is taken to stay this crystal and to evaporate whole: melting, other crystal forms, the loss of a ligand and decomposition weren't calculated, so a value doesn't show that it can be sublimed. Each molecule is in a cube that keeps it over 9 Å from its images, with a dipole correction. The crystal's k-mesh is 2×2×1 for its energies, in a primitive cell of 10.8×12.2×14.4 Å, and repeats over at least 10.5 Å for its relaxation. PBE0's exact exchange is cut off at 7 Å in both phases. No larger or smaller molecule was tried in the vapour. Its vibrations weren't calculated, so it has no vapour pressure, and the crystal's stability is untested.", "known_errors": ["In a check against measurements, rev-vdW-DF2 met our marks for enthalpies and temperatures, but missed our mark for changes between like compounds. They're mostly halides, carbonyls, cyclopentadienyls and β-diketonates, with no amide or alkoxide. Some vibrations, single points and gases' shapes were redone after its first scores.", "On 69 measured crystals the enthalpy's mean error was 13% in rev-vdW-DF2, 13% in r²SCAN-D4, 19% in r²SCAN+rVV10 and 11% in PBE0-D4, with biases of +8%, +3%, +17% and +3%. Part of that is the measurements', as two of one compound differ by 13% on average, in the 39 that have several. In rev-vdW-DF2 the change between 92 like pairs was off by 14 kJ/mol (81% of its mean size), with the right sign in 40 of the 53 changes of 10 kJ/mol or more.", "On 29, the kelvins at which a measured pressure is reached were off by 8%, 12%, 8% and 12%, in that order of methods, and the pressures by a mean 1.0, 1.6, 1.0 and 1.7 powers of ten. For the 16 metal-organics, hypothetical packings included, log10 of the calculated pressure over the measured one averaged +1.2, +1.9, +0.1 and +2.4, and 9 M(acac)3's entropies of sublimation were 12 to 20% too high, which r²SCAN+rVV10's high enthalpies offset.", "Hypothetical packings were off by 24% in 25 enthalpies and 15% in 6 temperatures, in rev-vdW-DF2. The worst temperature, ZrBr4's, was off by -44%.", "A second DFT program, our DFT code, repeated 44 early crystals' static energies on the same structures. It differed by a mean 1.5% in r²SCAN+rVV10, but was always lower in rev-vdW-DF2: by 4 to 7% for compounds with carbon, and by up to 18% for halides.", "In small crystals, 680 eV (six tested) or finer grids (five) moved the static energies by 0.6% at most. Another 3 Å on the least vacuum and the mesh's least repeat (eleven) moved them by up to 0.3%, or 2% in SbI3. A larger cell for the vibrations moved six crystals' entropies by up to 1.6%, and their lowest optical modes by up to 7%, but in 39 whose first cell had forces of over 0.04 eV/Å it moved the entropy by up to 6%, and in 17 of those a low mode by 10 to 58%. ", "For a random 30 early molecules of over 35 atoms, a longer search of the gas's shapes, from another seed, gained at most 0.6 kJ/mol (0.3% of the static energy). "], "spin": {"net_unpaired_electrons": "0", "about": "The lowest that was found in r²SCAN, for the molecule in its starting shape. It's held in both phases, with the crystal's molecules parallel. The others may differ in a metal's own spin, and so needn't be a ladder of couplings.", "others_in_kJ_per_mol_above_it": {"2": 197, "4": 501, "6": 846}}, "sublimation": [{"change": "Rh2(C14H18)(CO)4, crystal → Rh2(C14H18)(CO)4, gas", "static_energy_kJ_per_mol": {"rev-vdW-DF2": 121.9, "r²SCAN-D4": 117.6, "r²SCAN+rVV10": 133.4, "PBE0-D4": 113.8, "range": "19.6 kJ/mol, 16% of their mean size"}, "enthalpy_at_298_K_kJ_per_mol_guessed_as_2RT_less": {"rev-vdW-DF2": 117.0, "r²SCAN-D4": 112.7, "r²SCAN+rVV10": 128.5, "PBE0-D4": 108.8, "range": "19.7 kJ/mol, 17% of their mean size"}}], "parts_of_the_first_static_energy_kJ_per_mol": {"parting_the_rigid_molecules_in_rev-vdW-DF2": 124.6, "their_relaxing_in_the_gas_in_rev-vdW-DF2": -2.7, "the_D4_term_of_r²SCAN-D4": 75.2, "the_D4_term_of_PBE0-D4": 124.2}, "in_rev-vdW-DF2": {"mean_bonds_Å": {"measured": {"Rh–C": 2.191, "Rh to Rh (bridged, and perhaps no bond)": 2.913}, "relaxed_crystal": {"Rh–C": 2.201, "Rh to Rh (bridged, and perhaps no bond)": 2.93}, "gas": {"Rh–C": 2.2, "Rh to Rh (bridged, and perhaps no bond)": 2.943}}, "crystal": {"density_g_per_cm3": 1.855, "short_contacts_between_molecules_Å": {"O···H": 2.41, "C···H": 2.73, "O···C": 3.05, "Rh···C": 4.02}, "space_group": "P2_1/c", "hall_symbol": "-P 2ybc", "cell_Å_and_degrees": [12.22, 10.751, 15.901, 90.0, 120.201, 90.0], "fractional_sites": "Rh 0.2116 0.8755 0.8673; Rh 0.3541 0.6526 0.9703; O 0.1423 0.7969 0.6635; O 0.4250 0.0371 0.8852; O 0.3334 0.5002 0.8028; O 0.6258 0.7213 0.0348; C 0.1688 0.8261 0.7422; C 0.3432 0.9745 0.8791; C 0.3408 0.5607 0.8666; C 0.5206 0.6976 0.0099; C 0.9994 0.0444 0.8823; C 0.3352 0.4756 0.1319; C 0.9204 0.7660 0.7981; C 0.2755 0.0374 0.0666; C 0.0962 0.4850 0.9186; C 0.4439 0.7493 0.1960; C 0.0819 0.9316 0.9180; C 0.2888 0.5885 0.0687; C 0.0472 0.8063 0.8797; C 0.2089 0.9281 0.0024; C 0.1789 0.5935 0.9720; C 0.3370 0.7138 0.0977; C 0.1448 0.7241 0.9501; C 0.2423 0.7976 0.0261; H 0.0557 0.1291 0.8932; H 0.9470 0.0584 0.9214; H 0.9288 0.0375 0.8043; H 0.3218 0.3906 0.0892; H 0.2833 0.4632 0.1717; H 0.4364 0.4834 0.1861; H 0.9274 0.6828 0.7607; H 0.8568 0.7423 0.8265; H 0.8737 0.8397 0.7435; H 0.3788 0.0274 0.1025; H 0.2504 0.0459 0.1241; H 0.2495 0.1246 0.0248; H 0.0437 0.4997 0.8393; H 0.0250 0.4695 0.9409; H 0.1516 0.3988 0.9336; H 0.5176 0.6770 0.2257; H 0.4090 0.7623 0.2475; H 0.4883 0.8365 0.1929"}, "gas": {"Rh2(C14H18)(CO)4": {"search": "The learned potential OrbMol-v2 relaxed 32 shaken starts, with any groups turned, and no other isomer tried. DFT relaxed the shape that it has in the crystal's start, and the potential's lowest. They ended within 0.3 kJ/mol.", "ligand_atoms_at_bonding_distance": "Rh has 7 C (×2)", "dipole_D": 7.27, "structure_Å": "Rh 1.237 0.872 -0.171; Rh -0.986 -0.733 0.901; O 3.561 -0.277 1.395; O 1.036 3.339 1.575; O 0.496 -2.490 2.874; O -2.028 1.126 3.053; C 2.656 0.166 0.812; C 1.111 2.378 0.922; C -0.063 -1.796 2.123; C -1.607 0.415 2.233; C 2.100 1.627 -3.258; C -3.426 -2.363 -0.593; C 2.330 -1.428 -2.321; C -0.641 2.827 -2.110; C -0.428 -3.419 -0.991; C -3.398 0.836 -0.780; C 1.141 0.913 -2.359; C -2.209 -1.506 -0.743; C 1.231 -0.477 -1.951; C -0.112 1.447 -1.856; C -0.853 -1.982 -0.945; C -2.196 -0.058 -0.850; C -0.074 -0.854 -1.433; C -0.893 0.318 -1.374; H 2.111 2.708 -3.058; H 1.822 1.486 -4.319; H 3.125 1.255 -3.130; H -3.193 -3.307 -0.082; H -3.854 -2.613 -1.581; H -4.207 -1.855 -0.010; H 2.464 -2.205 -1.555; H 2.103 -1.934 -3.275; H 3.290 -0.907 -2.438; H -1.288 3.167 -1.289; H -1.238 2.851 -3.038; H 0.174 3.556 -2.217; H 0.615 -3.540 -0.664; H -0.503 -3.816 -2.018; H -1.056 -4.044 -0.342; H -4.171 0.418 -0.121; H -3.844 0.969 -1.781; H -3.136 1.832 -0.398"}}}, "run_times": ["r²SCAN single point on a molecule, to choose its spin, in VASP, 5 runs (42 atoms): 88 to 374 s each on 16 vCPUs (AMD EPYC, Intel Xeon).", "rev-vdW-DF2 relaxation of a crystal and its cell in VASP (168 atoms): 2,771 s on 16 vCPUs (AMD EPYC).", "single points on a crystal, up to r²SCAN+rVV10, in VASP (168 atoms): 818 s on 16 vCPUs (AMD EPYC).", "single points on a crystal, up to PBE0, in VASP (168 atoms): 5,810 s on 16 vCPUs (AMD EPYC).", "rev-vdW-DF2 single point on a molecule in its crystal's shape, in VASP (42 atoms): 163 s on 16 vCPUs (AMD EPYC).", "a search of a molecule's shapes, with the learned potential OrbMol-v2 (42 atoms): 196 s on 8 vCPUs (AMD EPYC).", "rev-vdW-DF2 relaxation of a molecule in VASP, 2 runs (42 atoms): 1,607 to 1,936 s each on 16 vCPUs (AMD EPYC).", "single points on a molecule, up to r²SCAN+rVV10, in VASP (42 atoms): 501 s on 16 vCPUs (AMD EPYC).", "single points on a molecule, up to PBE0, in VASP (42 atoms): 409 s on 16 vCPUs (AMD EPYC)."]}